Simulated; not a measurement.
{"material": "amorphous Si₀.₆Mg₀.₄O₀.₉₇N₀.₄₂ on GaN", "family": "amorphous insulators on GaN and silicon carbide", "design": {"channel": "GaN", "host": "Si", "guest": "Mg", "share": 0.4, "nitrogen": 0.3}, "what": "one periodic stack of amorphous Si₀.₆Mg₀.₄O₀.₉₇N₀.₄₂ and GaN(0001), with two interfaces", "formula": "Ga120Mg23H18N146O61Si34", "method": "Quenched from the melt with the learned potential PET-MAD, and partly relaxed in r²SCAN with the channel's inner planes held. The barriers use this stack's line-up, HSE06 edges for the channel, and dielectric-dependent PBE0 edges for the vibrating glass. The channel is two mirrored halves, whose backs are capped with hydrogen and face each other across a gap.", "check_against_measurements": {"summary": "Barriers for holes were compared with 18 photoemission values from three groups, mostly of simple oxides on GaN. A change of insulator within one group's values was 0.63 eV off, against 1.03 eV for predicting no change, but among the metal oxides alone it was hardly better than predicting no change. Barriers for electrons failed the same check (1.6 eV off, no better than no change), and oxynitrides, the interface's own dipole and the other properties are unchecked.", "properties": {"barrier for holes": {"bar": "missed, with an error in a change of 0.63 eV, where 0.5 was allowed and predicting no change gives 1.03", "least_change_taken_as_resolved": "0.65 eV"}}, "failed": {"barrier for electrons": "an error in a change of 1.63 eV, against a bar of 0.50 and 1.60 for predicting no change"}}, "known_limit": "Against 12 measured cases on GaN and SiC, ten of this method's conduction edges were within about 0.8 eV, as often high as low. MgO's was about 3 eV too low, and that of an oxide of Al and Ti 1.5 eV too high. So a change in the barrier for electrons between insulators was no better than predicting none.", "caveats": ["By our own rule, a cell is partly crystallised if its cations' strongest Bragg peak is over half a perfect crystal's. Glassy ones have 0.15 to 0.4 of it, and some lie between.", "The hybrid's gaps of these glasses can miss those of real films by about 2 eV either way. Silica's is 9.9 eV against a measured 8.9 (Afanas'ev and Stesmans, 2000), and MgO's barriers on GaN are 2.3 eV for holes and 0.1 for electrons, against a measured 1.2 and 2.8 (Supardan and colleagues, 2019)."], "against_photoemission": "This very pair wasn't compared. In the check's SiO₂ on GaN, the barrier for holes is within 0.1 eV of the median of 2 series of measurements (whose values span 1.2 eV). Nitrogen moves the valence edge, and this design may miss by another amount.", "quench_ps": 13.8, "partly_crystallised": false, "strongest_bragg_peak_of_the_cations": 0.241, "barriers_ev": {"electrons": 2.636, "holes": 0.408}, "r2scan_gap_at_one_k_point_ev": 0.982, "largest_force_left_ev_angstrom": 0.123, "structure_from_learned_potential": {"lattice_angstrom": [[9.567, 5.524, 0.0], [-9.567, 5.524, 0.0], [0.0, 0.0, 47.489]], "sites_fractional": [["Ga", 0.0074, 0.5041, 0.5885], ["Ga", 0.1726, 0.8339, 0.5885], ["Ga", 0.0034, 0.9987, 0.5901], ["Ga", 0.1589, 0.3266, 0.5946], ["Ga", 0.3351, 0.6621, 0.5902], ["Ga", 0.3408, 0.1634, 0.5891], ["Ga", 0.4978, 0.4901, 0.5956], ["Ga", 0.6624, 0.8156, 0.5947], ["Ga", 0.5046, 0.995, 0.5906], ["Ga", 0.6715, 0.3318, 0.5884], ["Ga", 0.8413, 0.6702, 0.5885], ["Ga", 0.8294, 0.1608, 0.589], ["N", 0.1722, 0.668, 0.5753], ["N", 0.3384, 0.9989, 0.5761], ["N", 0.1716, 0.1654, 0.5791], ["N", 0.3309, 0.4899, 0.5797], ["N", 0.5058, 0.828, 0.577], ["N", 0.502, 0.3316, 0.5772], ["N", 0.6661, 0.6555, 0.5785], ["N", 0.8314, 0.9894, 0.5791], ["N", 0.6647, 0.1633, 0.5758], ["N", 0.8385, 0.501, 0.5768], ["N", 0.0066, 0.8373, 0.5759], ["N", 0.9993, 0.3322, 0.5771], ["Ga", 0.168, 0.6671, 0.5351], ["Ga", 0.3346, 0.0001, 0.5354], ["Ga", 0.1675, 0.1673, 0.5367], ["Ga", 0.3333, 0.498, 0.5376], ["Ga", 0.5012, 0.8326, 0.5364], ["Ga", 0.5002, 0.3345, 0.5362], ["Ga", 0.6652, 0.6651, 0.537], ["Ga", 0.8319, 0.997, 0.5368], ["Ga", 0.6657, 0.1657, 0.5354], ["Ga", 0.8342, 0.5002, 0.5355], ["Ga", 0.0011, 0.8343, 0.5352], ["Ga", 0.0006, 0.3334, 0.5361], ["N", 0.0, 0.5, 0.5227], ["N", 0.1667, 0.8333, 0.5227], ["N", 0.0, 0.0, 0.5227], ["N", 0.1667, 0.3333, 0.5227], ["N", 0.3333, 0.6667, 0.5227], ["N", 0.3333, 0.1667, 0.5227], ["N", 0.5, 0.5, 0.5227], ["N", 0.6667, 0.8333, 0.5227], ["N", 0.5, 0.0, 0.5227], ["N", 0.6667, 0.3333, 0.5227], ["N", 0.8333, 0.6667, 0.5227], ["N", 0.8333, 0.1667, 0.5227], ["Ga", 0.0, 0.5, 0.4814], ["Ga", 0.1667, 0.8333, 0.4814], ["Ga", 0.0, 0.0, 0.4814], ["Ga", 0.1667, 0.3333, 0.4814], ["Ga", 0.3333, 0.6667, 0.4814], ["Ga", 0.3333, 0.1667, 0.4814], ["Ga", 0.5, 0.5, 0.4814], ["Ga", 0.6667, 0.8333, 0.4814], ["Ga", 0.5, 0.0, 0.4814], ["Ga", 0.6667, 0.3333, 0.4814], ["Ga", 0.8333, 0.6667, 0.4814], ["Ga", 0.8333, 0.1667, 0.4814], ["N", 0.1667, 0.6667, 0.468], ["N", 0.3333, 1.0, 0.468], ["N", 0.1667, 0.1667, 0.468], ["N", 0.3333, 0.5, 0.468], ["N", 0.5, 0.8333, 0.468], ["N", 0.5, 0.3333, 0.468], ["N", 0.6667, 0.6667, 0.468], ["N", 0.8333, 1.0, 0.468], ["N", 0.6667, 0.1667, 0.468], ["N", 0.8333, 0.5, 0.468], ["N", 0.0, 0.8333, 0.468], ["N", 1.0, 0.3333, 0.468], ["Ga", 0.1667, 0.6667, 0.4268], ["Ga", 0.3333, 1.0, 0.4268], ["Ga", 0.1667, 0.1667, 0.4268], ["Ga", 0.3333, 0.5, 0.4268], ["Ga", 0.5, 0.8333, 0.4268], ["Ga", 0.5, 0.3333, 0.4268], ["Ga", 0.6667, 0.6667, 0.4268], ["Ga", 0.8333, 1.0, 0.4268], ["Ga", 0.6667, 0.1667, 0.4268], ["Ga", 0.8333, 0.5, 0.4268], ["Ga", 0.0, 0.8333, 0.4268], ["Ga", 1.0, 0.3333, 0.4268], ["N", 0.0, 0.5, 0.4133], ["N", 0.1667, 0.8333, 0.4133], ["N", 0.0, 0.0, 0.4133], ["N", 0.1667, 0.3333, 0.4133], ["N", 0.3333, 0.6667, 0.4133], ["N", 0.3333, 0.1667, 0.4133], ["N", 0.5, 0.5, 0.4133], ["N", 0.6667, 0.8333, 0.4133], ["N", 0.5, 0.0, 0.4133], ["N", 0.6667, 0.3333, 0.4133], ["N", 0.8333, 0.6667, 0.4133], ["N", 0.8333, 0.1667, 0.4133], ["Ga", 0.0, 0.5, 0.3721], ["Ga", 0.1667, 0.8333, 0.3721], ["Ga", 0.0, 0.0, 0.3721], ["Ga", 0.1667, 0.3333, 0.3721], ["Ga", 0.3333, 0.6667, 0.3721], ["Ga", 0.3333, 0.1667, 0.3721], ["Ga", 0.5, 0.5, 0.3721], ["Ga", 0.6667, 0.8333, 0.3721], ["Ga", 0.5, 0.0, 0.3721], ["Ga", 0.6667, 0.3333, 0.3721], ["Ga", 0.8333, 0.6667, 0.3721], ["Ga", 0.8333, 0.1667, 0.3721], ["N", 0.1667, 0.6667, 0.3586], ["N", 0.3333, 1.0, 0.3586], ["N", 0.1667, 0.1667, 0.3586], ["N", 0.3333, 0.5, 0.3586], ["N", 0.5, 0.8333, 0.3586], ["N", 0.5, 0.3333, 0.3586], ["N", 0.6667, 0.6667, 0.3586], ["N", 0.8333, 1.0, 0.3586], ["N", 0.6667, 0.1667, 0.3586], ["N", 0.8333, 0.5, 0.3586], ["N", 0.0, 0.8333, 0.3586], ["N", 1.0, 0.3333, 0.3586], ["H", 0.3333, 1.0, 0.3371], ["H", 0.1667, 0.1667, 0.3371], ["H", 0.3333, 0.5, 0.3371], ["H", 0.5, 0.8333, 0.3371], ["H", 0.6667, 0.6667, 0.3371], ["H", 0.6667, 0.1667, 0.3371], ["H", 0.8333, 0.5, 0.3371], ["H", 0.0, 0.8333, 0.3371], ["H", 1.0, 0.3333, 0.3371], ["Ga", 0.9962, 0.4968, 0.9977], ["Ga", 0.17, 0.852, 0.9991], ["Ga", 0.0018, 0.0055, 0.9989], ["Ga", 0.1679, 0.334, 0.0008], ["Ga", 0.3288, 0.6656, 0.0011], ["Ga", 0.3377, 0.1673, 0.003], ["Ga", 0.5078, 0.5067, 0.9998], ["Ga", 0.6707, 0.8288, 0.9998], ["Ga", 0.4979, 0.9866, 0.9974], ["Ga", 0.6672, 0.3316, 0.0047], ["Ga", 0.8376, 0.6666, 0.0017], ["Ga", 0.8311, 0.1651, 0.0018], ["N", 0.1601, 0.6722, 0.0112], ["N", 0.3436, 0.0019, 0.0141], ["N", 0.17, 0.1684, 0.0136], ["N", 0.3361, 0.5002, 0.0129], ["N", 0.5028, 0.8272, 0.0133], ["N", 0.5026, 0.3382, 0.0147], ["N", 0.6705, 0.667, 0.0147], ["N", 0.831, 0.9984, 0.0137], ["N", 0.6595, 0.1589, 0.0138], ["N", 0.8353, 0.499, 0.0145], ["N", 0.0003, 0.8389, 0.0133], ["N", 0.0007, 0.3335, 0.0134], ["Ga", 0.1649, 0.6675, 0.0538], ["Ga", 0.3353, 0.9995, 0.055], ["Ga", 0.1663, 0.1665, 0.0549], ["Ga", 0.3341, 0.5, 0.0546], ["Ga", 0.5011, 0.8331, 0.0545], ["Ga", 0.5002, 0.3347, 0.0557], ["Ga", 0.6669, 0.667, 0.0552], ["Ga", 0.8329, 0.9991, 0.0547], ["Ga", 0.6647, 0.164, 0.055], ["Ga", 0.8348, 0.5007, 0.0553], ["Ga", 0.0005, 0.8347, 0.0546], ["Ga", 0.0002, 0.3339, 0.0547], ["N", 0.0, 0.5, 0.0682], ["N", 0.1667, 0.8333, 0.0682], ["N", 0.0, 0.0, 0.0682], ["N", 0.1667, 0.3333, 0.0682], ["N", 0.3333, 0.6667, 0.0682], ["N", 0.3333, 0.1667, 0.0682], ["N", 0.5, 0.5, 0.0682], ["N", 0.6667, 0.8333, 0.0682], ["N", 0.5, 0.0, 0.0682], ["N", 0.6667, 0.3333, 0.0682], ["N", 0.8333, 0.6667, 0.0682], ["N", 0.8333, 0.1667, 0.0682], ["Ga", 0.0, 0.5, 0.1094], ["Ga", 0.1667, 0.8333, 0.1094], ["Ga", 0.0, 0.0, 0.1094], ["Ga", 0.1667, 0.3333, 0.1094], ["Ga", 0.3333, 0.6667, 0.1094], ["Ga", 0.3333, 0.1667, 0.1094], ["Ga", 0.5, 0.5, 0.1094], ["Ga", 0.6667, 0.8333, 0.1094], ["Ga", 0.5, 0.0, 0.1094], ["Ga", 0.6667, 0.3333, 0.1094], ["Ga", 0.8333, 0.6667, 0.1094], ["Ga", 0.8333, 0.1667, 0.1094], ["N", 0.1667, 0.6667, 0.1229], ["N", 0.3333, 1.0, 0.1229], ["N", 0.1667, 0.1667, 0.1229], ["N", 0.3333, 0.5, 0.1229], ["N", 0.5, 0.8333, 0.1229], ["N", 0.5, 0.3333, 0.1229], ["N", 0.6667, 0.6667, 0.1229], ["N", 0.8333, 1.0, 0.1229], ["N", 0.6667, 0.1667, 0.1229], ["N", 0.8333, 0.5, 0.1229], ["N", 0.0, 0.8333, 0.1229], ["N", 1.0, 0.3333, 0.1229], ["Ga", 0.1667, 0.6667, 0.1641], ["Ga", 0.3333, 1.0, 0.1641], ["Ga", 0.1667, 0.1667, 0.1641], ["Ga", 0.3333, 0.5, 0.1641], ["Ga", 0.5, 0.8333, 0.1641], ["Ga", 0.5, 0.3333, 0.1641], ["Ga", 0.6667, 0.6667, 0.1641], ["Ga", 0.8333, 1.0, 0.1641], ["Ga", 0.6667, 0.1667, 0.1641], ["Ga", 0.8333, 0.5, 0.1641], ["Ga", 0.0, 0.8333, 0.1641], ["Ga", 1.0, 0.3333, 0.1641], ["N", 0.0, 0.5, 0.1775], ["N", 0.1667, 0.8333, 0.1775], ["N", 0.0, 0.0, 0.1775], ["N", 0.1667, 0.3333, 0.1775], ["N", 0.3333, 0.6667, 0.1775], ["N", 0.3333, 0.1667, 0.1775], ["N", 0.5, 0.5, 0.1775], ["N", 0.6667, 0.8333, 0.1775], ["N", 0.5, 0.0, 0.1775], ["N", 0.6667, 0.3333, 0.1775], ["N", 0.8333, 0.6667, 0.1775], ["N", 0.8333, 0.1667, 0.1775], ["Ga", 0.0, 0.5, 0.2188], ["Ga", 0.1667, 0.8333, 0.2188], ["Ga", 0.0, 0.0, 0.2188], ["Ga", 0.1667, 0.3333, 0.2188], ["Ga", 0.3333, 0.6667, 0.2188], ["Ga", 0.3333, 0.1667, 0.2188], ["Ga", 0.5, 0.5, 0.2188], ["Ga", 0.6667, 0.8333, 0.2188], ["Ga", 0.5, 0.0, 0.2188], ["Ga", 0.6667, 0.3333, 0.2188], ["Ga", 0.8333, 0.6667, 0.2188], ["Ga", 0.8333, 0.1667, 0.2188], ["N", 0.1667, 0.6667, 0.2322], ["N", 0.3333, 1.0, 0.2322], ["N", 0.1667, 0.1667, 0.2322], ["N", 0.3333, 0.5, 0.2322], ["N", 0.5, 0.8333, 0.2322], ["N", 0.5, 0.3333, 0.2322], ["N", 0.6667, 0.6667, 0.2322], ["N", 0.8333, 1.0, 0.2322], ["N", 0.6667, 0.1667, 0.2322], ["N", 0.8333, 0.5, 0.2322], ["N", 0.0, 0.8333, 0.2322], ["N", 1.0, 0.3333, 0.2322], ["H", 0.3333, 1.0, 0.2537], ["H", 0.1667, 0.1667, 0.2537], ["H", 0.3333, 0.5, 0.2537], ["H", 0.5, 0.8333, 0.2537], ["H", 0.6667, 0.6667, 0.2537], ["H", 0.6667, 0.1667, 0.2537], ["H", 0.8333, 0.5, 0.2537], ["H", 0.0, 0.8333, 0.2537], ["H", 1.0, 0.3333, 0.2537], ["Si", 0.7151, 0.6777, 0.9473], ["N", 0.0278, 0.4722, 0.865], ["O", 0.7832, 0.1633, 0.9636], ["O", 0.3935, 0.1554, 0.6302], ["Si", 0.8527, 0.7257, 0.7728], ["Si", 0.0213, 0.8306, 0.6448], ["O", 0.6016, 0.0845, 0.8665], ["N", 0.3362, 0.7726, 0.7727], ["Mg", 0.8133, 0.8948, 0.8313], ["O", 0.8376, 0.6672, 0.9633], ["Mg", 0.0542, 0.2724, 0.8096], ["O", 0.4644, 0.5277, 0.7639], ["Mg", 0.2093, 0.5991, 0.894], ["O", 0.8923, 0.0831, 0.8091], ["O", 0.9858, 0.3568, 0.7356], ["O", 0.1857, 0.381, 0.8396], ["Si", 0.4775, 0.6763, 0.8476], ["O", 0.1948, 0.7988, 0.7242], ["O", 0.1599, 0.2677, 0.723], ["N", 0.353, 0.0448, 0.9195], ["Mg", 0.7381, 0.2844, 0.686], ["Si", 0.2788, 0.0883, 0.944], ["Mg", 0.1611, 0.9634, 0.7559], ["Si", 0.5439, 0.3659, 0.9494], ["Si", 0.6425, 0.0069, 0.7342], ["O", 0.1794, 0.6851, 0.6749], ["O", 0.5219, 0.6286, 0.6848], ["N", 0.2311, 0.9344, 0.8695], ["O", 0.9721, 0.0657, 0.9639], ["O", 0.4502, 0.025, 0.8005], ["O", 0.6662, 0.3314, 0.9631], ["O", 0.4661, 0.9181, 0.96], ["N", 0.6591, 0.9947, 0.771], ["N", 0.4678, 0.9779, 0.738], ["O", 0.6772, 0.358, 0.6273], ["Si", 0.4814, 0.8103, 0.6411], ["O", 0.2071, 0.1795, 0.8709], ["O", 0.0522, 0.849, 0.9125], ["Si", 0.0798, 0.1919, 0.943], ["O", 0.7711, 0.2734, 0.9165], ["Si", 0.3025, 0.1157, 0.8607], ["O", 0.7397, 0.4137, 0.8734], ["N", 0.3208, 0.6758, 0.6296], ["N", 0.5631, 0.3158, 0.8071], ["N", 0.6445, 0.8667, 0.7205], ["O", 0.7942, 0.1498, 0.6261], ["Mg", 0.6291, 0.2612, 0.8454], ["N", 0.4796, 0.9618, 0.6296], ["N", 0.9501, 0.6689, 0.869], ["Si", 0.513, 0.7583, 0.6992], ["Si", 0.0524, 0.2654, 0.7467], ["Si", 0.6882, 0.002, 0.8722], ["O", 0.3012, 0.1088, 0.826], ["O", 0.9326, 0.1253, 0.6695], ["N", 0.9509, 0.8895, 0.8627], ["O", 0.4723, 0.6157, 0.8162], ["O", 0.9279, 0.1072, 0.7546], ["Si", 0.2228, 0.8923, 0.9063], ["O", 0.4957, 0.5649, 0.8703], ["O", 0.0238, 0.7874, 0.7727], ["Si", 0.2042, 0.1595, 0.7079], ["N", 0.4973, 0.4504, 0.6361], ["Mg", 0.6336, 0.7164, 0.7495], ["N", 0.792, 0.3511, 0.7711], ["N", 0.7938, 0.8394, 0.7839], ["O", 0.2982, 0.6425, 0.9633], ["Si", 0.1793, 0.6787, 0.6409], ["O", 0.9746, 0.1714, 0.9172], ["Si", 0.7996, 0.3071, 0.9493], ["Mg", 0.6044, 0.7544, 0.8977], ["Mg", 0.4424, 0.121, 0.7056], ["O", 0.454, 0.7062, 0.9233], ["O", 0.4633, 0.2223, 0.8683], ["Mg", 0.3281, 0.8584, 0.8418], ["O", 0.7935, 0.6896, 0.7401], ["N", 0.6014, 0.7523, 0.6331], ["O", 0.6842, 0.9568, 0.9052], ["Mg", 0.3245, 0.5689, 0.7851], ["Si", 0.7427, 0.4207, 0.7959], ["N", 0.623, 0.8403, 0.8544], ["Si", 0.82, 0.0036, 0.7796], ["Si", 0.8315, 0.3452, 0.7386], ["N", 0.0812, 0.2645, 0.6309], ["O", 0.139, 0.5369, 0.8073], ["O", 0.0322, 0.5594, 0.627], ["O", 0.7205, 0.5891, 0.6681], ["Si", 0.4153, 0.1618, 0.8001], ["O", 0.0288, 0.9847, 0.6342], ["N", 0.7653, 0.5838, 0.7938], ["O", 0.8558, 0.113, 0.8662], ["Si", 0.5923, 0.6083, 0.6552], ["Mg", 0.0106, 0.0818, 0.8812], ["Mg", 0.5512, 0.1768, 0.9011], ["O", 0.7241, 0.1727, 0.7216], ["N", 0.3154, 0.6667, 0.8534], ["Si", 0.3529, 0.9889, 0.6442], ["Mg", 0.8321, 0.6369, 0.704], ["Mg", 0.2923, 0.384, 0.8737], ["O", 0.1887, 0.9808, 0.9694], ["O", 0.7028, 0.8136, 0.9598], ["Mg", 0.9286, 0.2888, 0.8914], ["N", 0.0105, 0.7842, 0.6787], ["O", 0.1324, 0.7928, 0.8251], ["Mg", 0.7865, 0.0128, 0.9404], ["Mg", 0.1163, 0.6911, 0.7909], ["O", 0.1711, 0.3355, 0.9612], ["O", 0.3669, 0.2372, 0.7174], ["O", 0.557, 0.2613, 0.6745], ["O", 0.2225, 0.4375, 0.9052], ["Si", 0.9103, 0.7678, 0.8923], ["N", 0.5503, 0.5197, 0.9583], ["Si", 0.5293, 0.3138, 0.6443], ["N", 0.7503, 0.6932, 0.9104], ["O", 0.4919, 0.8445, 0.6744], ["Si", 0.1736, 0.8202, 0.6896], ["O", 0.8946, 0.3523, 0.662], ["O", 0.323, 0.1479, 0.7724], ["N", 0.1824, 0.847, 0.63], ["O", 0.3687, 0.6946, 0.7188], ["O", 0.1913, 0.1632, 0.6737], ["N", 0.2516, 0.7657, 0.9175], ["O", 0.8315, 0.4257, 0.8261], ["Si", 0.1632, 0.5176, 0.8407], ["Mg", 0.3299, 0.5076, 0.9397], ["O", 0.9403, 0.4391, 0.9607], ["Si", 0.3347, 0.7995, 0.7366], ["O", 0.8135, 0.4375, 0.7138], ["Mg", 0.849, 0.5207, 0.6461], ["Si", 0.0655, 0.8253, 0.8524], ["Mg", 0.3456, 0.3315, 0.7514], ["Si", 0.8916, 0.5008, 0.8579], ["Si", 0.0667, 0.1347, 0.6527], ["Si", 0.4837, 0.9445, 0.7751], ["Si", 0.3753, 0.7771, 0.9404], ["Mg", 0.5603, 0.5173, 0.799], ["O", 0.1597, 0.3347, 0.7736], ["O", 0.1891, 0.152, 0.9298], ["O", 0.8939, 0.7074, 0.6264], ["N", 0.3145, 0.9724, 0.6785], ["O", 0.117, 0.0095, 0.7213], ["O", 0.5481, 0.351, 0.9167], ["Mg", 0.6241, 0.4909, 0.8871], ["O", 0.3987, 0.2287, 0.9632], ["Si", 0.9226, 0.2383, 0.6471]]}, "structure_after_r2scan": {"lattice_angstrom": [[9.567, 5.524, 0.0], [-9.567, 5.524, 0.0], [0.0, 0.0, 47.489]], "sites_fractional": [["Ga", 0.0046, 0.505, 0.5887], ["Ga", 0.1699, 0.8352, 0.5886], ["Ga", 0.0007, 0.9995, 0.5901], ["Ga", 0.1558, 0.3275, 0.5946], ["Ga", 0.332, 0.6634, 0.5905], ["Ga", 0.3386, 0.1648, 0.5892], ["Ga", 0.4951, 0.4916, 0.5956], ["Ga", 0.6588, 0.8168, 0.5948], ["Ga", 0.5013, 0.9965, 0.5906], ["Ga", 0.6689, 0.3328, 0.5889], ["Ga", 0.8382, 0.6707, 0.5886], ["Ga", 0.8274, 0.1627, 0.589], ["N", 0.1694, 0.6692, 0.5754], ["N", 0.3356, 0.0001, 0.576], ["N", 0.1691, 0.1663, 0.579], ["N", 0.3287, 0.4917, 0.5797], ["N", 0.503, 0.8294, 0.5771], ["N", 0.5001, 0.333, 0.5773], ["N", 0.6636, 0.6572, 0.5785], ["N", 0.8293, 0.9911, 0.5792], ["N", 0.6621, 0.1647, 0.5759], ["N", 0.8358, 0.5016, 0.5769], ["N", 0.0041, 0.8379, 0.5759], ["N", 0.9972, 0.3337, 0.577], ["Ga", 0.1678, 0.6672, 0.5352], ["Ga", 0.3343, 0.0002, 0.5355], ["Ga", 0.1673, 0.1674, 0.5368], ["Ga", 0.3329, 0.4982, 0.5378], ["Ga", 0.5009, 0.8328, 0.5366], ["Ga", 0.5001, 0.3345, 0.5363], ["Ga", 0.6648, 0.6653, 0.5372], ["Ga", 0.8316, 0.9972, 0.537], ["Ga", 0.6654, 0.1661, 0.5356], ["Ga", 0.8338, 0.5001, 0.5358], ["Ga", 0.0009, 0.8343, 0.5353], ["Ga", 0.0004, 0.3337, 0.5362], ["N", 0.0, 0.5, 0.5227], ["N", 0.1667, 0.8333, 0.5227], ["N", 0.0, 0.0, 0.5227], ["N", 0.1667, 0.3333, 0.5227], ["N", 0.3333, 0.6667, 0.5227], ["N", 0.3333, 0.1667, 0.5227], ["N", 0.5, 0.5, 0.5227], ["N", 0.6667, 0.8333, 0.5227], ["N", 0.5, 0.0, 0.5227], ["N", 0.6667, 0.3333, 0.5227], ["N", 0.8333, 0.6667, 0.5227], ["N", 0.8333, 0.1667, 0.5227], ["Ga", 0.0, 0.5, 0.4814], ["Ga", 0.1667, 0.8333, 0.4814], ["Ga", 0.0, 0.0, 0.4814], ["Ga", 0.1667, 0.3333, 0.4814], ["Ga", 0.3333, 0.6667, 0.4814], ["Ga", 0.3333, 0.1667, 0.4814], ["Ga", 0.5, 0.5, 0.4814], ["Ga", 0.6667, 0.8333, 0.4814], ["Ga", 0.5, 0.0, 0.4814], ["Ga", 0.6667, 0.3333, 0.4814], ["Ga", 0.8333, 0.6667, 0.4814], ["Ga", 0.8333, 0.1667, 0.4814], ["N", 0.1667, 0.6667, 0.468], ["N", 0.3333, 1.0, 0.468], ["N", 0.1667, 0.1667, 0.468], ["N", 0.3333, 0.5, 0.468], ["N", 0.5, 0.8333, 0.468], ["N", 0.5, 0.3333, 0.468], ["N", 0.6667, 0.6667, 0.468], ["N", 0.8333, 1.0, 0.468], ["N", 0.6667, 0.1667, 0.468], ["N", 0.8333, 0.5, 0.468], ["N", 0.0, 0.8333, 0.468], ["N", 1.0, 0.3333, 0.468], ["Ga", 0.1667, 0.6667, 0.4268], ["Ga", 0.3333, 1.0, 0.4268], ["Ga", 0.1667, 0.1667, 0.4268], ["Ga", 0.3333, 0.5, 0.4268], ["Ga", 0.5, 0.8333, 0.4268], ["Ga", 0.5, 0.3333, 0.4268], ["Ga", 0.6667, 0.6667, 0.4268], ["Ga", 0.8333, 1.0, 0.4268], ["Ga", 0.6667, 0.1667, 0.4268], ["Ga", 0.8333, 0.5, 0.4268], ["Ga", 0.0, 0.8333, 0.4268], ["Ga", 1.0, 0.3333, 0.4268], ["N", 0.0, 0.5, 0.4133], ["N", 0.1667, 0.8333, 0.4133], ["N", 0.0, 0.0, 0.4133], ["N", 0.1667, 0.3333, 0.4133], ["N", 0.3333, 0.6667, 0.4133], ["N", 0.3333, 0.1667, 0.4133], ["N", 0.5, 0.5, 0.4133], ["N", 0.6667, 0.8333, 0.4133], ["N", 0.5, 0.0, 0.4133], ["N", 0.6667, 0.3333, 0.4133], ["N", 0.8333, 0.6667, 0.4133], ["N", 0.8333, 0.1667, 0.4133], ["Ga", 0.0, 0.5, 0.3721], ["Ga", 0.1667, 0.8333, 0.3721], ["Ga", 0.0, 0.0, 0.3721], ["Ga", 0.1667, 0.3333, 0.3721], ["Ga", 0.3333, 0.6667, 0.3721], ["Ga", 0.3333, 0.1667, 0.3721], ["Ga", 0.5, 0.5, 0.3721], ["Ga", 0.6667, 0.8333, 0.3721], ["Ga", 0.5, 0.0, 0.3721], ["Ga", 0.6667, 0.3333, 0.3721], ["Ga", 0.8333, 0.6667, 0.3721], ["Ga", 0.8333, 0.1667, 0.3721], ["N", 0.1667, 0.6667, 0.3586], ["N", 0.3333, 1.0, 0.3586], ["N", 0.1667, 0.1667, 0.3586], ["N", 0.3333, 0.5, 0.3586], ["N", 0.5, 0.8333, 0.3586], ["N", 0.5, 0.3333, 0.3586], ["N", 0.6667, 0.6667, 0.3586], ["N", 0.8333, 1.0, 0.3586], ["N", 0.6667, 0.1667, 0.3586], ["N", 0.8333, 0.5, 0.3586], ["N", 0.0, 0.8333, 0.3586], ["N", 1.0, 0.3333, 0.3586], ["H", 0.3333, 1.0, 0.3371], ["H", 0.1667, 0.1667, 0.3371], ["H", 0.3333, 0.5, 0.3371], ["H", 0.5, 0.8333, 0.3371], ["H", 0.6667, 0.6667, 0.3371], ["H", 0.6667, 0.1667, 0.3371], ["H", 0.8333, 0.5, 0.3371], ["H", 0.0, 0.8333, 0.3371], ["H", 1.0, 0.3333, 0.3371], ["Ga", 0.9965, 0.4993, 0.9981], ["Ga", 0.1703, 0.8536, 0.999], ["Ga", 0.001, 0.0056, 0.9989], ["Ga", 0.1662, 0.335, 0.0005], ["Ga", 0.3274, 0.6672, 0.0003], ["Ga", 0.3367, 0.1673, 0.0024], ["Ga", 0.5078, 0.508, 0.9994], ["Ga", 0.6698, 0.8303, 0.9994], ["Ga", 0.4949, 0.9871, 0.9971], ["Ga", 0.6667, 0.333, 0.004], ["Ga", 0.8369, 0.6687, 0.0012], ["Ga", 0.8305, 0.1665, 0.0013], ["N", 0.1599, 0.6739, 0.0118], ["N", 0.343, 0.0035, 0.0144], ["N", 0.1696, 0.1698, 0.0135], ["N", 0.3352, 0.5017, 0.0125], ["N", 0.5014, 0.8281, 0.013], ["N", 0.5022, 0.3391, 0.0146], ["N", 0.6701, 0.6689, 0.0147], ["N", 0.8303, 0.9999, 0.0137], ["N", 0.6588, 0.1603, 0.0135], ["N", 0.8342, 0.5009, 0.0143], ["N", 0.0003, 0.8399, 0.0134], ["N", 0.9998, 0.3347, 0.0135], ["Ga", 0.1648, 0.6678, 0.0537], ["Ga", 0.3353, 0.9998, 0.055], ["Ga", 0.1664, 0.1668, 0.0546], ["Ga", 0.3341, 0.5003, 0.0542], ["Ga", 0.5009, 0.8332, 0.0542], ["Ga", 0.5003, 0.3349, 0.0553], ["Ga", 0.6669, 0.6672, 0.055], ["Ga", 0.8325, 0.9993, 0.0545], ["Ga", 0.6645, 0.1642, 0.0547], ["Ga", 0.8345, 0.501, 0.055], ["Ga", 0.0003, 0.8346, 0.0545], ["Ga", 1.0, 0.3338, 0.0546], ["N", 0.0, 0.5, 0.0682], ["N", 0.1667, 0.8333, 0.0682], ["N", 0.0, 0.0, 0.0682], ["N", 0.1667, 0.3333, 0.0682], ["N", 0.3333, 0.6667, 0.0682], ["N", 0.3333, 0.1667, 0.0682], ["N", 0.5, 0.5, 0.0682], ["N", 0.6667, 0.8333, 0.0682], ["N", 0.5, 0.0, 0.0682], ["N", 0.6667, 0.3333, 0.0682], ["N", 0.8333, 0.6667, 0.0682], ["N", 0.8333, 0.1667, 0.0682], ["Ga", 0.0, 0.5, 0.1094], ["Ga", 0.1667, 0.8333, 0.1094], ["Ga", 0.0, 0.0, 0.1094], ["Ga", 0.1667, 0.3333, 0.1094], ["Ga", 0.3333, 0.6667, 0.1094], ["Ga", 0.3333, 0.1667, 0.1094], ["Ga", 0.5, 0.5, 0.1094], ["Ga", 0.6667, 0.8333, 0.1094], ["Ga", 0.5, 0.0, 0.1094], ["Ga", 0.6667, 0.3333, 0.1094], ["Ga", 0.8333, 0.6667, 0.1094], ["Ga", 0.8333, 0.1667, 0.1094], ["N", 0.1667, 0.6667, 0.1229], ["N", 0.3333, 1.0, 0.1229], ["N", 0.1667, 0.1667, 0.1229], ["N", 0.3333, 0.5, 0.1229], ["N", 0.5, 0.8333, 0.1229], ["N", 0.5, 0.3333, 0.1229], ["N", 0.6667, 0.6667, 0.1229], ["N", 0.8333, 1.0, 0.1229], ["N", 0.6667, 0.1667, 0.1229], ["N", 0.8333, 0.5, 0.1229], ["N", 0.0, 0.8333, 0.1229], ["N", 1.0, 0.3333, 0.1229], ["Ga", 0.1667, 0.6667, 0.1641], ["Ga", 0.3333, 1.0, 0.1641], ["Ga", 0.1667, 0.1667, 0.1641], ["Ga", 0.3333, 0.5, 0.1641], ["Ga", 0.5, 0.8333, 0.1641], ["Ga", 0.5, 0.3333, 0.1641], ["Ga", 0.6667, 0.6667, 0.1641], ["Ga", 0.8333, 1.0, 0.1641], ["Ga", 0.6667, 0.1667, 0.1641], ["Ga", 0.8333, 0.5, 0.1641], ["Ga", 0.0, 0.8333, 0.1641], ["Ga", 1.0, 0.3333, 0.1641], ["N", 0.0, 0.5, 0.1775], ["N", 0.1667, 0.8333, 0.1775], ["N", 0.0, 0.0, 0.1775], ["N", 0.1667, 0.3333, 0.1775], ["N", 0.3333, 0.6667, 0.1775], ["N", 0.3333, 0.1667, 0.1775], ["N", 0.5, 0.5, 0.1775], ["N", 0.6667, 0.8333, 0.1775], ["N", 0.5, 0.0, 0.1775], ["N", 0.6667, 0.3333, 0.1775], ["N", 0.8333, 0.6667, 0.1775], ["N", 0.8333, 0.1667, 0.1775], ["Ga", 0.0, 0.5, 0.2188], ["Ga", 0.1667, 0.8333, 0.2188], ["Ga", 0.0, 0.0, 0.2188], ["Ga", 0.1667, 0.3333, 0.2188], ["Ga", 0.3333, 0.6667, 0.2188], ["Ga", 0.3333, 0.1667, 0.2188], ["Ga", 0.5, 0.5, 0.2188], ["Ga", 0.6667, 0.8333, 0.2188], ["Ga", 0.5, 0.0, 0.2188], ["Ga", 0.6667, 0.3333, 0.2188], ["Ga", 0.8333, 0.6667, 0.2188], ["Ga", 0.8333, 0.1667, 0.2188], ["N", 0.1667, 0.6667, 0.2322], ["N", 0.3333, 1.0, 0.2322], ["N", 0.1667, 0.1667, 0.2322], ["N", 0.3333, 0.5, 0.2322], ["N", 0.5, 0.8333, 0.2322], ["N", 0.5, 0.3333, 0.2322], ["N", 0.6667, 0.6667, 0.2322], ["N", 0.8333, 1.0, 0.2322], ["N", 0.6667, 0.1667, 0.2322], ["N", 0.8333, 0.5, 0.2322], ["N", 0.0, 0.8333, 0.2322], ["N", 1.0, 0.3333, 0.2322], ["H", 0.3333, 1.0, 0.2537], ["H", 0.1667, 0.1667, 0.2537], ["H", 0.3333, 0.5, 0.2537], ["H", 0.5, 0.8333, 0.2537], ["H", 0.6667, 0.6667, 0.2537], ["H", 0.6667, 0.1667, 0.2537], ["H", 0.8333, 0.5, 0.2537], ["H", 0.0, 0.8333, 0.2537], ["H", 1.0, 0.3333, 0.2537], ["Si", 0.7122, 0.6819, 0.947], ["N", 0.0163, 0.4756, 0.8631], ["O", 0.7851, 0.1683, 0.9632], ["O", 0.3887, 0.1587, 0.63], ["Si", 0.8383, 0.732, 0.7727], ["Si", 0.0149, 0.8325, 0.6447], ["O", 0.5988, 0.095, 0.8665], ["N", 0.3239, 0.7778, 0.7726], ["Mg", 0.8012, 0.9013, 0.8304], ["O", 0.8396, 0.6791, 0.963], ["Mg", 0.0415, 0.2828, 0.8082], ["O", 0.4514, 0.5343, 0.7638], ["Mg", 0.19, 0.6081, 0.8915], ["O", 0.8817, 0.0917, 0.8086], ["O", 0.9758, 0.3646, 0.7349], ["O", 0.177, 0.3873, 0.8383], ["Si", 0.4659, 0.6837, 0.8475], ["O", 0.1827, 0.8002, 0.724], ["O", 0.1387, 0.2662, 0.7209], ["N", 0.3486, 0.0489, 0.9181], ["Mg", 0.7286, 0.2864, 0.6863], ["Si", 0.2814, 0.0925, 0.9438], ["Mg", 0.1488, 0.9682, 0.7561], ["Si", 0.5457, 0.3701, 0.9491], ["Si", 0.6305, 0.0137, 0.7346], ["O", 0.1714, 0.6883, 0.6748], ["O", 0.5149, 0.635, 0.6849], ["N", 0.2197, 0.938, 0.8682], ["O", 0.9695, 0.0613, 0.964], ["O", 0.4319, 0.0263, 0.801], ["O", 0.6692, 0.3357, 0.9625], ["O", 0.4522, 0.9163, 0.9601], ["N", 0.6455, 0.0031, 0.7715], ["N", 0.4549, 0.983, 0.7381], ["O", 0.6719, 0.3627, 0.6276], ["Si", 0.4763, 0.8137, 0.6412], ["O", 0.1966, 0.1832, 0.8715], ["O", 0.0444, 0.8611, 0.9116], ["Si", 0.0749, 0.1875, 0.9431], ["O", 0.7852, 0.2889, 0.916], ["Si", 0.2908, 0.1199, 0.8599], ["O", 0.7264, 0.4174, 0.8732], ["N", 0.3157, 0.679, 0.6297], ["N", 0.5503, 0.3201, 0.8061], ["N", 0.6332, 0.8741, 0.7209], ["O", 0.7895, 0.1589, 0.6258], ["Mg", 0.6199, 0.2663, 0.8442], ["N", 0.4737, 0.9646, 0.6295], ["N", 0.9422, 0.6712, 0.8698], ["Si", 0.5042, 0.7641, 0.6994], ["Si", 0.0376, 0.2681, 0.7455], ["Si", 0.6817, 0.0093, 0.8724], ["O", 0.2853, 0.1167, 0.8252], ["O", 0.9228, 0.1243, 0.6689], ["N", 0.9368, 0.8886, 0.8617], ["O", 0.4621, 0.6234, 0.8162], ["O", 0.9102, 0.1121, 0.7537], ["Si", 0.2137, 0.8987, 0.9051], ["O", 0.4797, 0.569, 0.8706], ["O", 0.0089, 0.7917, 0.7718], ["Si", 0.1927, 0.1641, 0.7074], ["N", 0.4913, 0.4545, 0.6361], ["Mg", 0.6212, 0.723, 0.7497], ["N", 0.7881, 0.3661, 0.7709], ["N", 0.781, 0.8471, 0.7835], ["O", 0.282, 0.643, 0.963], ["Si", 0.1736, 0.681, 0.6411], ["O", 0.9693, 0.1627, 0.9173], ["Si", 0.8047, 0.3142, 0.9488], ["Mg", 0.5914, 0.7583, 0.8977], ["Mg", 0.4299, 0.1271, 0.7063], ["O", 0.4349, 0.7024, 0.9227], ["O", 0.4522, 0.2255, 0.8671], ["Mg", 0.3126, 0.8626, 0.8387], ["O", 0.7778, 0.6926, 0.7401], ["N", 0.5958, 0.7556, 0.6331], ["O", 0.6725, 0.9607, 0.9055], ["Mg", 0.3164, 0.5795, 0.7848], ["Si", 0.7307, 0.4293, 0.7956], ["N", 0.6119, 0.8463, 0.8547], ["Si", 0.8061, 0.0106, 0.7794], ["Si", 0.8223, 0.3541, 0.7384], ["N", 0.0743, 0.2661, 0.6307], ["O", 0.125, 0.5377, 0.8058], ["O", 0.0269, 0.5604, 0.6271], ["O", 0.7119, 0.5916, 0.6683], ["Si", 0.4012, 0.167, 0.7997], ["O", 0.0218, 0.9861, 0.6335], ["N", 0.7527, 0.5921, 0.7943], ["O", 0.8499, 0.1163, 0.8667], ["Si", 0.5849, 0.6125, 0.6555], ["Mg", 0.9988, 0.0788, 0.88], ["Mg", 0.5464, 0.1849, 0.8992], ["O", 0.7126, 0.18, 0.7222], ["N", 0.3024, 0.6732, 0.852], ["Si", 0.3476, 0.9921, 0.6444], ["Mg", 0.8218, 0.6401, 0.7046], ["Mg", 0.2763, 0.3879, 0.8728], ["O", 0.1927, 0.9863, 0.9696], ["O", 0.6963, 0.816, 0.9597], ["Mg", 0.9474, 0.3044, 0.8919], ["N", 0.0022, 0.7862, 0.6784], ["O", 0.1138, 0.7919, 0.824], ["Mg", 0.7839, 0.0155, 0.9393], ["Mg", 0.0911, 0.6863, 0.7899], ["O", 0.1598, 0.3344, 0.961], ["O", 0.3552, 0.2468, 0.7171], ["O", 0.548, 0.2647, 0.6747], ["O", 0.1873, 0.4345, 0.9031], ["Si", 0.9007, 0.772, 0.8919], ["N", 0.5551, 0.5229, 0.9589], ["Si", 0.5235, 0.3184, 0.6446], ["N", 0.7414, 0.6979, 0.9103], ["O", 0.4843, 0.8488, 0.6742], ["Si", 0.165, 0.8232, 0.6896], ["O", 0.8886, 0.3548, 0.6628], ["O", 0.3101, 0.1512, 0.7718], ["N", 0.1767, 0.8491, 0.6299], ["O", 0.3584, 0.7001, 0.7184], ["O", 0.1831, 0.1641, 0.673], ["N", 0.2352, 0.7682, 0.9173], ["O", 0.8171, 0.4316, 0.8258], ["Si", 0.1519, 0.5224, 0.8393], ["Mg", 0.2961, 0.5054, 0.9376], ["O", 0.943, 0.4453, 0.9613], ["Si", 0.323, 0.8033, 0.7366], ["O", 0.8041, 0.4443, 0.713], ["Mg", 0.8454, 0.525, 0.6474], ["Si", 0.0513, 0.8261, 0.8516], ["Mg", 0.3325, 0.3375, 0.7516], ["Si", 0.879, 0.503, 0.8578], ["Si", 0.0581, 0.1356, 0.6523], ["Si", 0.4695, 0.9498, 0.7751], ["Si", 0.3594, 0.7776, 0.9397], ["Mg", 0.5472, 0.5229, 0.7988], ["O", 0.1472, 0.3346, 0.772], ["O", 0.1953, 0.1625, 0.9309], ["O", 0.8877, 0.7085, 0.6264], ["N", 0.3068, 0.9758, 0.6785], ["O", 0.1106, 0.0134, 0.7207], ["O", 0.5449, 0.3551, 0.9163], ["Mg", 0.6119, 0.4956, 0.8864], ["O", 0.4042, 0.2304, 0.9632], ["Si", 0.9169, 0.242, 0.6473]]}, "definitions": "The barrier for holes is the channel's valence edge less the insulator's, and that for electrons is the insulator's conduction edge less the channel's. By our own rule, the glass's valence edge passes over one filled level for every 20 anions, which in oxides usually puts it 0.2 to 0.7 eV under the highest, and with nitrogen can put it further. Its conduction edge passes over up to as many empty levels that are spread over fewer than ten atoms.", "run_times": ["r²SCAN and HSE06 on the channel's crystal (4 atoms): 11 s on 16 vCPUs (Intel Xeon).", "melt, quench and vibrations of the glass with PET-MAD, 6 runs (127 atoms): 1,802 to 2,136 s each on 4 vCPUs (AMD EPYC, Intel Xeon).", "r²SCAN relaxation of the glass in the DFT code, 6 runs (127 atoms): 93 to 500 s each on 16 vCPUs (AMD EPYC, Intel Xeon).", "levels of the glass in the DFT code, once with HSE06 and twice with dielectric-dependent PBE0, 6 runs (127 atoms): 211 to 695 s each on 16 vCPUs (AMD EPYC, Intel Xeon).", "melt and quench of the insulator on the channel with PET-MAD, 10 runs (312 atoms): 674 to 1,185 s each on 16 vCPUs (AMD EPYC, Intel Xeon).", "r²SCAN relaxation of the stack in the DFT code, 10 runs (402 atoms): 386 to 932 s each on 16 vCPUs (AMD EPYC, Intel Xeon)."]}